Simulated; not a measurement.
{"formula": "SnS2", "space_group": "P-3m1", "property": "relaxed structure and ground state", "method": {"name": "vdW-DF3-opt2", "program": "VASP 6.6.1", "in_general": "The crystal is relaxed with density functional theory in VASP, a plane-wave PAW code, using vdW-DF3-opt2, a nonlocal van der Waals functional, with spin. DFT starts from a learned potential's guess (PET-MAD or PET-OMat) where that lies near the starting structure, and from the starting structure too where the guess goes far. A few collinear magnetic orders are tried wherever a moment survives, and the relaxation keeps the starting symmetry unless such an order lowers it. All this is at 0 K, for perfectly ordered crystals, without zero-point energy, spin–orbit coupling or a Hubbard U. VASP gives the energies, forces and stresses, and our own optimiser moves the atoms and the cell, with the stress corrected for the finite cutoff."}, "structure": {"cell": {"a": 3.683, "c": 5.83}, "sites": [["Sn", "1a", 0, 0, 0], ["S", "2d", "1/3", "2/3", 0.2541]], "relaxed_in": "vdW-DF3-opt2", "starting_structure": "a measured one from the Crystallography Open Database", "before_relaxation": {"space_group": "P-3m1", "cell": {"a": 3.646, "c": 5.893}, "sites": [["Sn", "1a", 0, 0, 0], ["S", "2d", "1/3", "2/3", 0.2473]]}}, "values": {"volume_Å3_per_atom": 22.83, "density_g_per_cm3": 4.43, "formation_energy_eV_per_atom": -0.439, "band_gap_eV": 1.12, "least_direct_gap_eV": 1.52, "magnetic_order": "none"}, "measured": ["Measured at 294 K: a = 3.646 Å and c = 5.893 Å (Dalton transactions, 2016; COD 7038079). The relaxed volume is 0.9% larger. In the measured cell, the relaxed fractional coordinates put every atom within 0.04 Å of its measured place."], "notes_on_the_results": {"notes": ["Relaxed SnS₂: space group P-3m1, 3 atoms in the primitive cell, 22.83 Å³ per atom, 4.43 g/cm³", "Neighbours: Sn has 6 S at 2.59 Å [SnS₆ octahedron]. S has 3 Sn at 2.59 Å. The shortest Sn–Sn distance is 3.68 Å.", "The strongest bonds, judged by their lengths, form layers, and the shortest contact between those is S–S at 3.57 Å.", "Formation energy: −0.439 eV per atom, from white Sn (space group I4_1/amd; vdW-DF3-opt2 puts this form 13 meV per atom lower than grey Sn) and orthorhombic S₈ (space group Fddd).", "Magnetism: no moments survive from a start with parallel spins.", "Band gap (vdW-DF3-opt2): 1.12 eV, indirect, from a point near k = (0.07, 0.05, 0.01) to a point near k = (0, 0.45, 0.33). The least direct gap is 1.52 eV, at Γ. Here k is in the reciprocal axes of the conventional cell."]}, "run_times": {"this_calculation": ["The learned potential PET-MAD, first guess at the structure, which DFT may not use (3 atoms): 9 s on 4 vCPUs (Intel Xeon).", "VASP, vdW-DF3-opt2 single point (3 atoms, 75 k-points, spin-polarised, light settings): 15 s on 16 vCPUs (AMD EPYC).", "The learned potential PET-OMat, finite-difference Hessian to precondition DFT's relaxation, 2 runs (3 atoms): 8 to 9 s each on 4 vCPUs (AMD EPYC).", "VASP, vdW-DF3-opt2 relaxation, 2 runs (3 atoms): 48 s (320 k-points, 3 steps) and 54 s (75 k-points, 5 steps) on 16 vCPUs (AMD EPYC).", "VASP, vdW-DF3-opt2 single point with band energies (3 atoms, 144 k-points, bands at 181 k-points): 27 s on 16 vCPUs (AMD EPYC).", "Together these used 40 vCPU-minutes."]}}